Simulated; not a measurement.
{"formula": "CrMoO4", "space_group": "I4_1md", "property": "relaxed structure and formation energy", "method": {"name": "r²SCAN+U (U = 1 eV on Cr and 2.7 eV on Mo)", "program": "dft", "known_error": "On oxides and halides with a U in our tests, it missed measured formation enthalpies by 0.03 eV per atom and volumes by 1% on average. Its competing phases and elements may have used any of our builds. Put on one zero, their energies agreed within 0.13 meV per atom in nine of ten, but about one magnetic run in fifty ended in another state."}, "notes": ["A learned potential took the relaxation's first steps, and DFT finished it. No distortion of lower symmetry was looked for, except any that an order of spins or orbitals brings, so the crystal may be unstable against one.", "The hull is built from a list of measured and predicted phases of these elements, in the same method. Most of those were relaxed by a learned potential and then loosely by DFT, which in a few left the potential's cell as it was.", "The energies of the metals with a U, and of O₂, F₂ and Cl₂, each have a shift that is fitted to measured formation enthalpies.", "A label such as O1 counts that element's sites, in the structure's order.", "The formation energy is relative to Cr's fitted energy, Mo's fitted energy and O₂'s fitted energy.", "The gap in r²SCAN+U may be too narrow, but a U on Mo or W can also open a gap in a crystal that is really a metal.", "r²SCAN+U can choose the wrong magnetic order, or give one to a crystal that really has none."], "caution": "Some of these results are doubtful; see the notes after them.", "values": {"formation_energy_eV_per_atom": -2.159, "energy_above_hull_meV_per_atom": 0, "band_gap_eV": 0.96, "gap_is_direct": false, "least_direct_gap_eV": 1.28, "density_g_per_cm3": 5.53, "volume_Å3_per_atom": 10.6, "magnetic_order": "ferromagnetic", "kind_of_order_is_decided_in_this_method": true, "net_moment_μB_per_formula_unit": 4.0, "dimensions_of_bonding": 3, "is_polar": true, "nearest_neighbours_Å": {"Mo–O": 1.91, "Cr–O": 1.97}, "neighbours": {"Cr": "6 O at 1.97 Å [CrO₆ octahedron, angles 78 to 99°]", "Mo": "6 O (2 at 1.91, 2 at 1.92 and 2 at 2.14 Å) [MoO₆ octahedron, uneven bonds, angles 75 to 102°]", "O1": "1 Mo at 1.92 Å and 2 Cr at 1.97 Å", "O2": "2 Mo at 1.91 and 2.14 Å and 1 Cr at 1.97 Å"}, "shortest_distances_of_other_pairs_Å": {"Cr–Mo": 2.99, "Cr–Cr": 3.56, "Mo–Mo": 3.56}, "lowest_mixture_of_other_formulas": [{"formula": "Cr2Mo3O12", "space_group": "Pbcn", "share_of_atoms": 0.472, "formation_energy_eV_per_atom": -2.062, "structure_is_from": "the Materials Project"}, {"formula": "Cr2O3", "space_group": "R-3c", "share_of_atoms": 0.278, "formation_energy_eV_per_atom": -2.375, "structure_is_from": "the Materials Project"}, {"formula": "MoO2", "space_group": "P4_2/mnm", "share_of_atoms": 0.25, "formation_energy_eV_per_atom": -2.052, "structure_is_from": "the Materials Project"}], "energy_above_that_mixture_meV_per_atom": -12}, "structure": {"cell": {"a": 6.424, "c": 6.166}, "sites": [["Cr", "4a", 0, 0, 0], ["Mo", "4a", 0, 0, 0.485], ["O", "8b", 0, 0.193, 0.2477], ["O", "8b", 0, 0.2039, 0.7603]], "relaxed_in": "r²SCAN+U (U = 1 eV on Cr and 2.7 eV on Mo)", "before_relaxation": {"source": "a calculated one from the Alexandria database", "space_group": "I4_1md", "cell": {"a": 6.554, "c": 6.242}, "sites": [["Cr", "4a", 0, 0, 0], ["Mo", "4a", 0, 0, 0.4872], ["O", "8b", 0, 0.1931, 0.2489], ["O", "8b", 0, 0.2011, 0.7536]]}}, "notes_on_the_results": {"notes": ["Through its 6 O, Cr shares edges with 2 Mo, and corners with 4 Cr (Cr–O–Cr 129°) and 4 Mo. Through its 6 O, Mo shares edges with 2 Cr, and corners with 4 Cr and 4 Mo (Mo–O–Mo 123°).", "Another structure of this formula, one from the Materials Project in space group Cmmm, lies 1 meV per atom below the crystal, which counts as a tie, and has nearly the same volume.", "Occupations of the d shells' natural orbitals, out of 1 for each spin, with U = 1 eV on Cr and 2.7 eV on Mo: Cr, majority 0.98, 0.96, 0.94, 0.34, 0.31 and minority 0.24, 0.23, 0.09 × 2, 0.07; Mo, majority 0.97, 0.43, 0.41, 0.40, 0.37 and minority 0.37, 0.35, 0.27, 0.25, 0.15.", "The electrons with a U may settle in several states, and this is the lowest that a search found in this cell.", "The band gap is indirect, from a point near k = (0, 0, 0.69) to a point near k = (0.19, 0.19, 0). Both edges of the gap belong to the majority spin. The least direct gap within one spin lies at a point near k = (0.33, 0.33, 0). Here k is in the reciprocal axes of the conventional cell."]}, "run_times": {"relaxation_and_ground_state": ["The learned potential PET-OMat, first guess at the structure, which DFT may not use (12 atoms): 11 s on 4 vCPUs (AMD EPYC).", "r²SCAN+U single point, 13 runs (12 atoms): from 10 s (45 k-points, spin-polarised, light settings) to 30 s (360 k-points, spin-polarised) on 4 vCPUs (AMD EPYC), summing to 3.6 min.", "r²SCAN+U single point, 13 runs (spin-polarised): from 13 s (24 atoms, 96 k-points, light settings) to 57 s (48 atoms, 72 k-points) on 16 vCPUs (AMD EPYC), summing to 5.5 min.", "r²SCAN+U search for the lowest filling of the orbitals, 2 runs (12 atoms, 3×3×3 k-mesh, spin-polarised, light settings): 9 to 37 s each on 4 vCPUs (AMD EPYC).", "r²SCAN+U relaxation, 4 runs (spin-polarised): from 17 s (24 atoms, 48 k-points, 6 steps) to 58 s (48 atoms, 24 k-points, 6 steps) on 16 vCPUs (AMD EPYC), summing to 2.0 min.", "r²SCAN+U single point (24 atoms, 96 k-points, spin-polarised, light settings): 13 s on 16 vCPUs (AMD EPYC).", "r²SCAN+U single point with band energies (12 atoms, 7×7×7 k-mesh, bands at 62 k-points, spin-polarised): 13 s on 16 vCPUs (AMD EPYC).", "r²SCAN+U single point with band energies, 2 runs (12 atoms, 7×7×7 k-mesh, spin-polarised): 23 s (bands at 8 k-points) and 28 s (bands at 21 k-points) on 4 vCPUs (AMD EPYC).", "Together these used 2.5 vCPU-hours."]}}